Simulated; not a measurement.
{"formula": "Ti2Rh6B", "space_group": "Fm-3m", "property": "thermal expansion", "method": {"name": "the quasi-harmonic approximation to first order (Grüneisen's relation), by finite displacements in r²SCAN", "program": "The DFT code for the forces and stresses, with our own scripts for the phonons and their sums", "known_error": "In our test of r²SCAN on 24 metals, mostly elements, the mean coefficient near 300 K was typically 10% from the measured one, and nine in ten were within 27%."}, "notes": ["The phonons are frozen waves at one special wavevector, in a supercell of 18 atoms, with the crystal pulled and pushed by up to 0.8%.", "The modes and the stiffness are kept as at 0 K, so above 300 K a real crystal's coefficient usually rises further than these do.", "The full quasi-harmonic approximation, which lets the crystal soften as it swells, is no surer than the first order. Here the full approximation takes each frequency as a straight line in the strain. In our test on seven cubic crystals, a fifth to a third of its rise over the first-order value came from that simplification.", "In our test, a finer set of wavevectors typically moved the Grüneisen parameter of a group of modes by under 0.1, but by up to 0.4, and its mean frequency by up to 6%.", "The listed modes are at the volume of 0 K, and their Grüneisen parameters are for pressure from all sides. A single mode's is less sure than a group's, above all at a low frequency.", "Left out are defects, melting and other changes of phase, and any anharmonicity beyond the modes' shift with strain.", "A mean coefficient is over the directions, and at one temperature unless a range is named. The bulk moduli are Reuss's bound. Those at 0 and 300 K are the static lattice's at those temperatures' volumes, so they have only the softening that comes from swelling. The modes are grouped by frequency, and their Grüneisen parameters are weighted by heat capacity. Those, the thermal pressures and any compliances are at the volume of 0 K with zero-point motion, and the mean coefficient is the thermal pressure over three times the modulus there."], "values": {"mean_linear_expansion_at_300_K_1e-6_per_K": 8.3, "mean_linear_expansion_by_temperature_1e-6_per_K": {"100 K": 5.2, "200 K": 7.5, "300 K": 8.3, "400 K": 8.7, "500 K": 8.9, "700 K": 9.2, "1000 K": 9.4, "1300 K": 9.5}, "mean_linear_expansion_from_300_to_1000_K_1e-6_per_K": 9.0, "fully_quasi_harmonic_expansion_at_300_K_1e-6_per_K": 8.8, "electrons_part_of_expansion_1e-6_per_K": 0.1, "mean_gruneisen_parameter_at_300_K": 2.2, "mean_frequency_by_third_of_the_modes_cm-1": {"lowest": 125, "middle": 175, "highest": 381}, "gruneisen_parameter_by_third_of_the_modes": {"lowest": 2.0, "middle": 2.6, "highest": 2.0}, "part_of_mean_expansion_by_third_of_the_modes_1e-6_per_K": {"lowest": 2.7, "middle": 3.5, "highest": 2.1}, "thermal_pressure_at_300_K_MPa_per_K": 6.1, "zero_point_swelling_percent_of_volume": 0.42, "volume_at_300_K_Å3_per_atom": 13.49, "density_at_300_K_g_per_cm3": 9.91, "static_bulk_modulus_GPa": 250, "bulk_modulus_at_0_K_GPa": 246, "bulk_modulus_at_300_K_GPa": 241, "heat_capacity_at_constant_pressure_at_300_K_J_per_K_mol_atoms": 22.9, "specific_heat_at_300_K_J_per_g_K": 0.285, "electrons_part_of_heat_capacity_J_per_K_mol_atoms": 0.4, "calculated_wavevectors": [{"at": "L", "modes_as_cm-1_and_gruneisen_parameter": [[95, 1.8], [95, 1.8], [108, 1.7], [108, 1.7], [113, 2.1], [132, 2.2], [157, 2.2], [157, 2.2], [161, 2.1], [161, 2.1], [166, 2.1], [176, 2.44], [177, 3.56], [177, 3.56], [178, 1.88], [178, 1.88], [182, 3.18], [182, 3.18], [209, 2.3], [216, 2.16], [243, 2.05], [243, 2.1], [243, 2.1], [284, 1.89], [661, 1.58], [661, 1.58], [671, 1.56]]}]}, "structure": {"cell": {"a": 7.835}, "sites": [["Ti", "8c", 0.25, 0.25, 0.25], ["Rh", "24e", 0.2582, 0, 0], ["B", "4a", 0, 0, 0]], "relaxed_in": "r²SCAN", "starting_structure": "a calculated one from the Materials Project"}, "ground_state": {"method": "r²SCAN", "program": "dft", "energy_above_hull_meV_per_atom": 0, "magnetic_order": "none"}, "notes_on_the_results": {"notes": ["The wavevectors were chosen by the learned potentials PET-OMAD and PET-MAD, which give 9.0 and 9.5 × 10⁻⁶/K for the mean coefficient at 300 K, on structures that the potentials relaxed and DFT didn't. In our tests such a set typically missed a denser one's mean coefficient by 1%, and one time in ten by 4%.", "No mode at these wavevectors has a negative Grüneisen parameter.", "In DFT the crystal has no imaginary mode at the wavevectors that were calculated for these numbers, near the volume that zero-point motion gives it. The electrons are smeared by 0.25 eV, which can hide an instability that comes from states near the Fermi level. The crystal is stable throughout the zone in the learned potentials PET-OMAD, PET-MAD and PET-OMat, on structures that the potentials relaxed and DFT didn't.", "A separate calculation of its harmonic spectrum, by frozen waves, found no imaginary mode at its own wavevectors."]}, "run_times": {"this_property": ["The learned potential PET-OMAD, relaxation, and quasi-harmonic phonons in supercells (9-atom unit cell): 25 s on 4 vCPUs (Intel Xeon).", "The learned potential PET-MAD, relaxation, and quasi-harmonic phonons in supercells (9-atom unit cell): 50 s on 4 vCPUs (Intel Xeon).", "The learned potential PET-OMat, relaxation, and quasi-harmonic phonons in supercells (9-atom unit cell): 28 s on 4 vCPUs (Intel Xeon).", "r²SCAN single point, 8 runs (9 atoms, 8×8×8 k-mesh): 9 to 13 s each on 4 vCPUs, summing to 95 s.", "r²SCAN single point, 8 runs (18 atoms, 108 k-points): 16 to 25 s each on 16 vCPUs (AMD EPYC), summing to 2.5 min.", "Together these used 53 vCPU-minutes."]}}